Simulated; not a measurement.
{"formula": "CuCl", "space_group": "Pa-3", "property": "lattice thermal conductivity", "of": {"temperature_K": 300}, "method": {"name": "the phonons' Boltzmann equation with three-phonon, four-phonon and isotope scattering, and wave-like tunnelling between branches, on forces from r²SCAN", "program": "The DFT code, phono3py 4.13 and FourPhonon 1.3, with our own scripts for the force constants", "known_error": "In our tests near 300 K, some in PBEsol, crystals that were too anharmonic for this method or had imaginary modes came out at 0.3 to 4 times the measured value."}, "notes": ["Wavevectors q are in the reciprocal axes of the conventional cell.", "The remaining notes are on the crystal's structure and ground state.", "Another structure of this formula, one from Alexandria in space group I4/m, lies 49 meV per atom below the crystal.", "A real form can lie above another if it is made at high pressure or temperature. DFT can also misrank two forms, as r²SCAN puts rutile above anatase, and hcp Co above bcc.", "r²SCAN binds monovalent Cu in halides too weakly against divalent Cu and the metal, by 0.3 to 0.5 eV for each Cu atom in our tests against measurement. So it makes the real CuCl, CuBr and CuI unstable, and halides with less Cu too stable.", "r²SCAN puts Cu's and Ag's filled d levels too high, so such a compound's gap is typically 1 to 2 eV too narrow, and can close."], "caution": "Some of these results are doubtful; see the notes after them.", "structure": {"cell": {"a": 6.513}, "sites": [["Cu", "8c", 0.1188, 0.1188, 0.1188], ["Cl", "8c", 0.3432, 0.3432, 0.3432]], "relaxed_in": "r²SCAN", "starting_structure": "a calculated one from the Materials Project"}, "values": {"conductivity_W_per_m_K": null}, "ground_state": {"method": "r²SCAN", "program": "dft", "energy_above_hull_meV_per_atom": 77, "magnetic_order": "none"}, "notes_on_the_results": {"notes": ["The conductivity isn't settled, since in displacements as large as thermal motion's at 300 K the cubic forces are 30.7% of the harmonic ones, and we trust force constants of the lattice at rest only up to 30%. The fitted force constants give no imaginary phonon.", "Its phonons' widths are on average 10.0% of their frequencies, where we trust this perturbation theory only up to 8%. The solution itself came to 1.16 W/(m K), as a mean over directions. That and the figures below may be far off, and count as no values. In our tests, crystals that were too anharmonic mostly came out at 0.4 to 0.9 times their measured conductivities, but CuI at 4 times. The force constants were fitted to the forces in 54 randomly displaced supercells, with Born charges found by perturbation theory with r²SCAN.", "The heat capacity is 2.29 MJ/(m³ K). In displacements as large as classical thermal motion's, the cubic forces are 31% of the harmonic ones. The strongest bonds set that figure, which says little of a loosely held atom. Over all the modes, most of which carry little heat, the phonons' widths are on average 10.0% of their frequencies. Four-phonon collisions make 23% of the scattering of those that carry the heat.", "Half of the heat is carried by phonons below 31 cm⁻¹, and nine tenths below 81, in a spectrum that reaches 260 and whose widest gap runs from 176 to 205. Half is carried by free paths of over 25 nm, in modes that hold 0.27% of the heat capacity. Half is carried by phonons that are faster than 2.0 km/s, and half by those that live longer than 8.7 ps. These medians follow whichever modes still carry the heat, so more scattering can raise them.", "By frequency, in steps of 20 cm⁻¹ from zero, the shares of the heat are 16, 47, 23, 3, 5 and 2%, with 3% above 120. By branch, counted from the lowest at each wavevector, the first 6 carry 26, 20, 40, 1, 1 and 0%, and the other 42 together 13%.", "These are the 8 modes with the largest shares of the heat on this mesh of 343 wavevectors, each with its number of equivalent wavevectors, its frequency, speed and lifetime, and their joint share: branch 3 at q = (1/7, 0, 0), ×6, 31 cm⁻¹, 4.1 km/s, 29 ps, 24.7%; branch 3 at q = (1/7, 1/7, 0), ×12, 44 cm⁻¹, 3.9 km/s, 8.6 ps, 11.3%; branch 1 at q = (1/7, 1/7, 0), ×12, 20 cm⁻¹, 1.8 km/s, 25 ps, 7.1%; branch 1 at q = (1/7, 0, 0), ×6, 15 cm⁻¹, 2.0 km/s, 23 ps, 4.7%; branch 2 at q = (1/7, 0, 0), ×6, 15 cm⁻¹, 2.0 km/s, 21 ps, 4.4%; branch 2 at q = (1/7, 1/7, 0), ×12, 21 cm⁻¹, 1.9 km/s, 12 ps, 3.9%; branch 3 at q = (1/7, 1/7, 1/7), ×8, 53 cm⁻¹, 3.6 km/s, 3.9 ps, 2.5%; branch 1 at q = (2/7, 1/7, 1/7), ×24, 33 cm⁻¹, 1.5 km/s, 6.9 ps, 2.2%. The modes nearest Γ also stand for the longer waves that the mesh misses, so their shares, and those of the lowest frequencies, depend on the mesh. The four-phonon rates are sampled at random, so the lifetime and share of a mode that is scattered mostly that way can be far off.", "It would be 26% higher without four-phonon scattering, the same with one isotope of each element, and the same by relaxation times, which treat every collision as resisting the flow. Tunnelling between modes gives 18% of it, or 0.21 W/(m K), which is left out of the shares of the heat above. Our own correction for the longest sound waves, which phono3py's mesh samples poorly, gives 19% of the conductivity. In grains of 100 nm, whose walls scatter every phonon, it is 0.88 W/(m K), or 76% as much. That includes 0.21 W/(m K) of tunnelling, which was calculated again with the walls' scattering added to the modes' widths. Of the heat in those grains, tunnelling aside, half is carried below 35 cm⁻¹ and nine tenths below 92, and the lowest three branches carry 79%. Tunnelling isn't calculated again for the mean values without four-phonon scattering and with one isotope of each element, but is held at 0.21 W/(m K).", "By the fitted force constants, the lowest optical mode at Γ is 62 cm⁻¹, with 98% of its kinetic energy on Cu; and the lowest mode of the waves that double the cell, at X, is 46 cm⁻¹, moving the atoms mostly across the wavevector, with 76% of its kinetic energy on Cu and 24% on Cl. A mode can be low because its atoms are heavy, so these shares needn't show which atom is held most loosely.", "At 300 K its phonons are strongly damped. Heat then also shifts their frequencies, which is left out, and can change the value by a third or more.", "A separate calculation of its harmonic spectrum, by frozen waves, found no imaginary mode at its own wavevectors."]}, "run_times": {"this_property": ["Drawing of randomly displaced supercells: 2 s on 4 vCPUs (AMD EPYC).", "r²SCAN single point, 58 runs: from 9 s (64 atoms, 4 k-points) to 39 s (80 atoms, 12 k-points) on 16 vCPUs (AMD EPYC), summing to 18 min.", "r²SCAN DFPT permittivity and Born charges with their ground state (16 atoms, 5×5×5 k-mesh, further k-points of its own for the field's response): 29 s on 16 vCPUs (AMD EPYC).", "phono3py and FourPhonon, phonon Boltzmann transport with three-phonon scattering and randomly sampled four-phonon processes, after a fit of force constants to given forces (16 atoms, 343 three-phonon q-points): 66 s on 16 vCPUs (Intel Xeon).", "Together these used 5.3 vCPU-hours."]}}